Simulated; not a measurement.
{"formula": "SmNiSi3", "space_group": "Cmmm", "property": "orbital make-up of the electronic states", "method": {"name": "r²SCAN, with Löwdin's projections of the states", "program": "our DFT code", "known_error": "In our tests on 61 crystals, our DFT code and VASP agreed within 0.05 eV on a centre and 1 point on a share nine times in ten, but another choice of orbitals often changes a share by 10 to 60% of itself, and typically moves a centre by 0.1 eV, or by 0.3 for an early metal's d and 0.7 for a metal's p."}, "notes": ["Our DFT code projects the states on free atoms' orbitals, made orthogonal by Löwdin's method, and our own script averages over energy, so counts and shares are approximate.", "A shell's centre is the mean energy of the middle 80% of its filled states, over all its element's atoms, and its marks are the means around their 10% and 90% points. Its count includes its share of the bonds, so a formally empty shell has one too.", "Energies are from the Fermi level, and states are counted down to −12 eV, or −17 for Sm 5d and Si 3p. A shell may have gaps between its marks, so its centre is a mean and needn't be a level. Weight in a distant band can pull a mark far out, and the centre too.", "Densities of states are of both spins, and are converged to about 5%, except beside narrow peaks and in dips. Those at the Fermi level are averaged over about 0.1 eV, so beside a steep edge they take in its tail.", "The rest of the states lies in shells that aren't named, such as most elements' outer s, or in no orbital, as between the atoms. Most metals' empty p shells aren't projected on, so their neighbours' counts and shares take in part of that weight.", "The d shell of Sm is wide enough to take in part of the neighbours' states, so its weight in the filled states and at the Fermi level can be too high.", "The remaining notes are on the crystal's structure and ground state.", "Sm is calculated as trivalent, with its 4f electrons held in the core, so their moment and levels are left out. Its PAW file is pslibrary's, regenerated with an added f projector that was set by agreement with VASP."], "structure": {"cell": {"a": 3.962, "b": 21.091, "c": 4.008}, "sites": [["Sm", "4i", 0, 0.1683, 0], ["Ni", "4j", 0, 0.3914, 0.5], ["Si", "4i", 0, 0.4442, 0], ["Si", "4j", 0, 0.0558, 0.5], ["Si", "4j", 0, 0.2826, 0.5]], "relaxed_in": "r²SCAN", "starting_structure": "a calculated one from the Materials Project"}, "values": {"filled_shells": {"Sm 5d": {"electrons_per_atom": 2.5, "centre_eV": -2.86, "lower_mark_eV": -8.0, "upper_mark_eV": -0.5}, "Ni 3d": {"electrons_per_atom": 8.9, "centre_eV": -2.69, "lower_mark_eV": -4.2, "upper_mark_eV": -1.2}, "Si 3p": {"electrons_per_atom": 2.8, "centre_eV": -3.64, "lower_mark_eV": -8.0, "upper_mark_eV": -1.1}}, "states_at_the_fermi_level_per_eV_per_atom": 0.24, "mean_states_per_eV_per_atom_in_ranges_from_the_fermi_level": {"−1.5 to 0 eV": 0.49, "−0.3 to 0 eV": 0.25, "0 to 0.3 eV": 0.2, "0 to 1.5 eV": 0.21}, "shares_at_the_fermi_level_percent": {"Sm 5d": 35, "Si 3p": 35, "Ni 3d": 21, "the rest": 9}, "states_at_the_fermi_level_per_eV_per_atom_of_its_element": {"Sm 5d": 0.42, "Ni 3d": 0.25, "Si 3p": 0.14}}, "ground_state": {"method": "r²SCAN", "program": "our DFT code", "energy_above_hull_meV_per_atom": 0, "magnetic_order_without_4f_moments": "none"}, "notes_on_the_results": {"notes": ["Within 1.5 eV of the Fermi level the density of states, per eV and atom and averaged over about 0.1 eV, is highest (0.70) at the lower end of that range. Within 1.5 eV of the Fermi level it is lowest (0.15) at +0.70 eV."]}, "run_times": {"this_property": ["Our DFT code, r²SCAN single point with density of states (10 atoms, 9×9×9 k-mesh, 4,624-point k-mesh for the density of states): 34 s on 16 vCPUs (AMD EPYC)."]}}